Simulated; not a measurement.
{"title": "H₂O adding across the Si–N back bond (to *NH) of (*N)₂(*NH)SiF, with a second H₂O as the proton's relay, on β-Si₃N₄(0001) with 6.0 NH₂ and 6.0 NH per nm²", "sort": "addition across a back bond", "process": "chemical etching, by neutral molecules or atoms in a vacuum, with no ions, light or solvent", "equation": "(*N)₂(*NH)SiF + H₂O(g) + H₂O(g) → (*N)₂SiF(OH)···*NH₂ + H₂O(g)", "notation": "A star marks an atom that is bound to the rest of the solid, a dot a dangling bond, and (g) one molecule or atom in the gas.", "surface": "β-Si₃N₄(0001) with 6.0 NH₂ and 6.0 NH per nm². On the reacting Si atom, F took the place of NH₂.", "molecules": ["H₂O, water"], "series": [{"series": "A molecule breaks one of a surface atom's bonds (the proton's relay: H₂O; the surface: β-Si₃N₄(0001) with 6.0 NH₂ and 6.0 NH per nm²; the site: 1; the bond: to *NH (a back bond); the atom's end groups: F; the atom's bonds to the solid: 3)", "what_changes": "the etchant", "here": "H₂O"}, {"series": "A molecule breaks one of a surface atom's bonds (the etchant: H₂O; the surface: β-Si₃N₄(0001) with 6.0 NH₂ and 6.0 NH per nm²; the site: 1; the bond: to *NH (a back bond); the atom's end groups: F; the atom's bonds to the solid: 3)", "what_changes": "the proton's relay", "here": "H₂O"}, {"series": "A molecule breaks one of a surface atom's bonds (the etchant: H₂O; the proton's relay: H₂O; the surface: β-Si₃N₄(0001) with 6.0 NH₂ and 6.0 NH per nm²; the site: 1; the bond: to *NH (a back bond); the atom's bonds to the solid: 3)", "what_changes": "the atom's end groups", "here": "F"}, {"series": "A molecule breaks one of a surface atom's bonds (the etchant: H₂O; the proton's relay: H₂O; the atom's end groups: F; the atom's bonds to the solid: 3; the kind of bond: one to the solid)", "what_changes": "the surface and its site", "here": "β-Si₃N₄(0001) with 6.0 NH₂ and 6.0 NH per nm²; site 1; (*N)₂(*NH)SiF; bond to *NH (a back bond)"}, {"series": "A molecule breaks one of a surface atom's bonds (the etchant: H₂O; the proton's relay: H₂O; the surface: β-Si₃N₄(0001) with 6.0 NH₂ and 6.0 NH per nm²; the site: 1; the atom's end groups at first: F; the kind of bond: one to the solid; the earlier steps' gas: HF)", "what_changes": "the number of earlier steps on that atom", "here": "0, (*N)₂(*NH)SiF, bond to *NH (a back bond)"}], "method": {"slab": "The slab was cut from the bulk crystal, with five atomic planes. Its lowest layers are held at the bulk's places, and their cut bonds are capped with H. Its top was annealed with the learned potential PET-MAD-S 1.6, and r²SCAN+rVV10 then chose among several forms. For this record DFT relaxed all but the 60 held atoms of the slab's 157 (Si₄₅N₆₈H₄₃F), in a periodic cell of 13.16 by 13.16 Å at 120° (1.50 nm²) that is 25 Å high.", "dft": "Plane-wave PAW DFT, with a cutoff of 570 eV (around which the plane waves fade out), the Γ point alone, Gaussian smearing of 0.01 eV and a dipole correction. Each gas is one molecule in a box, at the same cutoff. Structures were converged on r²SCAN+rVV10's own forces, to 0.03 eV/Å unless a doubt says otherwise, by our optimiser, in which a learned potential only chooses the next point. Each energy is then a single point with a search for lower electronic states, magnetic ones included. The values in HSE06-D3(BJ), rev-vdW-DF2, RPBE and ωB97M-V are such single points on r²SCAN+rVV10's structures, and not those methods' own minima or saddles. RPBE has no dispersion term, so can put a state that dispersion binds, as it does a large adsorbed molecule, far too high.", "search": "Paths were searched with the potential PET-MAD (PET-MAD-S 1.6, learned from r²SCAN without spin), with D3(BJ) added. From 1 choice of reacting atoms it relaxed 179 poses with the bonds half made, tried to climb from 26 of them to saddles, and drove the bonds from 16 other starts, and found 32 paths, repeats included. 4 of the lowest paths were then tried in DFT. The record gives one that runs downhill from the gas if there is one, and otherwise the lowest, preferring those without side reactions. Each saddle has a negative curvature in DFT, and was followed down on both sides. A lower path, or another reaction altogether, may exist. Any barrier between the gas and the path's start wasn't searched for in DFT. Beside those counts, a second search from 34 new starts, with another learned potential, offered DFT two further paths. The lowest product was also sought by a second search, from new starts. Adsorbed forms were then sought again, by 236 relaxations on PET-MAD, this time also keeping those in which a proton passes to a base. DFT relaxed none of the new forms.", "clusters": "A value “on a cluster” is the slab's in ωB97M-V, plus the named method's less ωB97M-V's on H12FN3O2Si2, which is cut from each structure around the reacting atoms, with H on its 7 cut bonds. A gas is its own cluster. Those runs are the DFT code's, all-electron and scalar-relativistic, with the functionals in x2c-TZVPPall with added diffuse functions, and with no counterpoise correction. CCSD(T) is on restricted Hartree–Fock orbitals, with a frozen core and frozen natural orbitals, in x2c-TZVPPall, and MP2 adds the step to x2c-QZVPPall with diffuse functions, without extrapolating. Whatever the cluster leaves out, such as most of a molecule's binding by dispersion, stays the hybrid's. As a test of the cut, the change from r²SCAN+rVV10 to ωB97M-V in the barrier differs by 0.03 eV between cluster and slab, or 2% of that value.", "zero_point_terms": "They are harmonic, from the vibrations of 13 atoms at and around the reacting bonds, with all the others held.", "warnings": "The optimiser's points go through the program's interface for dynamics, which can warn of a trajectory's energy whenever the search jumps to an unrelated structure. A real change of electronic state at a given structure shows against its single point, and is then listed as a doubt."}, "known_errors": ["Where 17 saddles from the same search were set against experiments, mostly for small molecules on silicon and metals, r²SCAN+rVV10's energy from the gas was off by 0.38 eV on average (70% of their mean size), and too low in 16. Against seven measured activation energies of eliminations from silanes, halodisilanes and germanes in the gas, r²SCAN+rVV10 with zero-point terms was off by 0.18 eV on average (8%), and missed our mark on the changes between like reactions (0.28 eV off, or about 100% of their mean size). On those molecules ωB97M-V (7%) and CCSD(T) (5%) met our marks. The highest step of one atom's removal didn't predict the measured activation energies of eight whole etches of Si and SiO₂, and missed our mark. Three of those, all by halogens or their atoms, had a stage for which no path to a stable product was found, and the other five were off by 0.8 eV on average (about 80%).", "In a random 44 steps with a whole barrier, a harder search from another seed moved that by a mean 0.04 eV (3%), and lowered no highest saddle by over 0.05 eV, but in two it found only a barrier 0.3 or 0.5 eV (5 or 48%) higher. Of eight with a partial or stray path, it lowered one by 1.05 eV (75% of those barriers' mean). Of 11 with no barrier, it gave a saddle in one. ", "Energies are electronic ones, extrapolated to no smearing, with no zero-point, thermal or entropy terms and no spin–orbit coupling. They hold for this slab and coverage, and the slab's size wasn't varied for this case.", "A lower adsorbed form may still lie nearby. "], "doubts": ["The crystal's own narrow channels run straight through the slab, to its held back.", "Some of these results are doubtful; see the notes after them."], "reacting_bonds": {"mechanism_searched": "The reacting Si atom gains OH, and its N gains H. The proton goes by way of a second H₂O, which takes it and gives up one of its own. The learned potential found no product in which those two stay apart, so they may keep a dative bond (···).", "site_and_mechanism": "by a relay", "bonds_to_form": ["Si85–O158", "O161–H159", "N99–H162"], "bonds_to_break": ["O158–H159", "O161–H162"], "bonds_free_to_break_or_stay": ["Si85–N99"]}, "outcome": "One saddle was found on the path.", "values": [{"quantity": "barrier", "definition": "The energy of the saddle less that of the adsorbed complex. The path itself starts 0.18 eV above the latter, and no barrier between those two was calculated.", "eV": {"r²SCAN+rVV10": 1.67, "CCSD(T) on a cluster": 1.86, "HSE06-D3(BJ)": 1.83, "rev-vdW-DF2": 1.69, "RPBE": 2.15, "ωB97M-V": 1.77}, "agreement": "The slab's 4 methods with dispersion span 0.16 eV, or 10% of r²SCAN+rVV10's value.", "zero_point_term_to_add_eV": {"r²SCAN+rVV10": -0.02}}, {"quantity": "saddle's energy from the gas", "definition": "The energy of the saddle less that of the reactants apart. It's negative where the saddle lies below the gas's level.", "eV": {"r²SCAN+rVV10": 0.67, "CCSD(T) on a cluster": 0.98, "HSE06-D3(BJ)": 0.91, "rev-vdW-DF2": 0.8, "RPBE": 1.8, "ωB97M-V": 0.87}, "agreement": "The slab's 4 methods with dispersion agree on the sign, and span 0.24 eV, or 36% of r²SCAN+rVV10's value. RPBE, without dispersion, has the same sign as r²SCAN+rVV10.", "zero_point_term_to_add_eV": {"r²SCAN+rVV10": 0.17}}, {"quantity": "reverse barrier", "definition": "The energy of the saddle less that of the path's end.", "eV": {"r²SCAN+rVV10": 0.6, "CCSD(T) on a cluster": 0.66, "HSE06-D3(BJ)": 0.7, "rev-vdW-DF2": 0.61, "RPBE": 0.68, "ωB97M-V": 0.6}, "agreement": "The slab's 4 methods with dispersion span 0.10 eV, or 17% of r²SCAN+rVV10's value.", "zero_point_term_to_add_eV": {"r²SCAN+rVV10": -0.1}}, {"quantity": "adsorption energy", "definition": "The energy of the adsorbed complex less that of the reactants apart. It's negative where the gas binds, before it reacts. Only places near the reacting sites were searched.", "eV": {"r²SCAN+rVV10": -1.0, "CCSD(T) on a cluster": -0.88, "HSE06-D3(BJ)": -0.92, "rev-vdW-DF2": -0.89, "RPBE": -0.35, "ωB97M-V": -0.9}, "agreement": "The slab's 4 methods with dispersion agree on the sign, and span 0.11 eV, or 11% of r²SCAN+rVV10's value. RPBE, without dispersion, has the same sign as r²SCAN+rVV10.", "zero_point_term_to_add_eV": {"r²SCAN+rVV10": 0.19}}, {"quantity": "reaction energy", "definition": "The energy of the products apart less that of the reactants apart. It's negative where the step releases energy. The surface after was relaxed from this path's end, and may not be in its lowest form.", "eV": {"r²SCAN+rVV10": 0.54, "CCSD(T) on a cluster": 0.68, "HSE06-D3(BJ)": 0.65, "rev-vdW-DF2": 0.61, "RPBE": 1.24, "ωB97M-V": 0.64}, "agreement": "The slab's 4 methods with dispersion agree on the sign, and span 0.11 eV, or 20% of r²SCAN+rVV10's value. RPBE, without dispersion, has the same sign as r²SCAN+rVV10.", "zero_point_term_to_add_eV": {"r²SCAN+rVV10": 0.16}}, {"quantity": "reaction energy before anything leaves", "definition": "The energy of the path's end less that of the reactants apart.", "eV": {"r²SCAN+rVV10": 0.06, "CCSD(T) on a cluster": 0.32, "HSE06-D3(BJ)": 0.2, "rev-vdW-DF2": 0.2, "RPBE": 1.12, "ωB97M-V": 0.27}, "agreement": "The slab's 4 methods with dispersion agree on the sign, and span 0.21 eV. RPBE, without dispersion, has the same sign as r²SCAN+rVV10.", "zero_point_term_to_add_eV": {"r²SCAN+rVV10": 0.26}}, {"quantity": "desorption energy of what leaves", "definition": "The energy of the products apart less that of the path's end. It includes the surface's relaxation afterwards, and no barrier to it was searched for.", "eV": {"r²SCAN+rVV10": 0.48, "CCSD(T) on a cluster": 0.36, "HSE06-D3(BJ)": 0.45, "rev-vdW-DF2": 0.42, "RPBE": 0.11, "ωB97M-V": 0.37}, "agreement": "The slab's 4 methods with dispersion agree on the sign, and span 0.11 eV, or 23% of r²SCAN+rVV10's value. RPBE, without dispersion, has the same sign as r²SCAN+rVV10.", "zero_point_term_to_add_eV": {"r²SCAN+rVV10": -0.1}}], "rate_constants": {"about": "log₁₀ of rates in s⁻¹ over one saddle at one site, by harmonic transition-state theory. Each takes its method's energies, and r²SCAN+rVV10's quantum vibrations of the atoms that the zero-point terms cover, with those under 50 cm⁻¹ raised to that. The spread is that of the methods with dispersion. It isn't the whole error, since tunnelling, other paths, anharmonic motion and the other atoms' entropy are left out. None is given where a barrier is too low for the theory, or from a molecule that the method binds by under 3kT. They haven't been checked against measurements, and aren't rates of growth or etching.", "tables": [{"of": "From the adsorbed complex over the saddle. The molecule can desorb instead, so this doesn't rank gases by how readily they react.", "rates": [{"celsius": 25, "log10_per_second": {"r²SCAN+rVV10": -16.1, "CCSD(T) on a cluster": -19.3, "HSE06-D3(BJ)": -18.8, "rev-vdW-DF2": -16.5, "RPBE": -24.3, "ωB97M-V": -17.9}, "spread_in_decades": 3.2}, {"celsius": 250, "log10_per_second": {"r²SCAN+rVV10": -4.3, "CCSD(T) on a cluster": -6.2, "HSE06-D3(BJ)": -5.9, "rev-vdW-DF2": -4.6, "RPBE": -9.0, "ωB97M-V": -5.3}, "spread_in_decades": 1.9}, {"celsius": 600, "log10_per_second": {"r²SCAN+rVV10": 1.9, "CCSD(T) on a cluster": 0.8, "HSE06-D3(BJ)": 1.0, "rev-vdW-DF2": 1.7, "RPBE": null, "ωB97M-V": 1.3}, "spread_in_decades": 1.1}]}, {"of": "Backwards from the path's end over the saddle. The molecule can desorb instead, so this doesn't rank gases by how readily they react.", "rates": [{"celsius": 25, "log10_per_second": {"r²SCAN+rVV10": 4.4, "CCSD(T) on a cluster": 3.5, "HSE06-D3(BJ)": 2.7, "rev-vdW-DF2": 4.3, "RPBE": null, "ωB97M-V": 4.3}, "spread_in_decades": 1.7}, {"celsius": 250, "log10_per_second": {"r²SCAN+rVV10": 8.3, "CCSD(T) on a cluster": 7.8, "HSE06-D3(BJ)": 7.3, "rev-vdW-DF2": 8.3, "RPBE": null, "ωB97M-V": 8.3}, "spread_in_decades": 1.0}, {"celsius": 600, "log10_per_second": {"r²SCAN+rVV10": 10.5, "CCSD(T) on a cluster": 10.2, "HSE06-D3(BJ)": 9.9, "rev-vdW-DF2": 10.5, "RPBE": null, "ωB97M-V": 10.5}, "spread_in_decades": 0.6}]}]}, "notes": ["A separate search over sites and conformers found no product of this equation alone that lies more than 0.05 eV below this path's."], "states": {"about": "All of these are r²SCAN+rVV10's, unless a key names another method. An atom's number is its place in the cell, and a bonded neighbour is any atom within about 1.3 times the sum of the covalent radii, which at a saddle can be a mere contact. Energies count from the surface before the step, with any arriving gas far away. An imaginary wavenumber is from DFT's curvature along a direction that the optimiser's model gave, so its size is a lower limit. Stiff vibrations are the harmonic ones above 1300 cm⁻¹, of the atoms around the reacting bonds alone. A slab's gap and edges are those of the whole thin slab at its k-points, surface states and underside included, so they aren't the material's own. Where a molecule has no bound empty level, its LUMO is a state of its box. The dipole is the whole cell's, and is positive where its positive end is on top.", "in_order": [{"state": "the surface before the step", "is": "a minimum", "lengths_Å": {"Si85–N99": 1.7}, "stiff_vibrations_per_cm": [3405], "bonded_neighbours_Å": {"Si85": "F157 1.61, N99 1.70, N94 1.71, N79 1.72", "N99": "H132 1.02, Si85 1.70, Si72 1.72"}, "bader_charges_e": {"Si85": 3.26, "N99": -2.03}, "gap_eV": {"r²SCAN+rVV10": 3.89, "HSE06-D3(BJ)": 4.37}, "band_edges_from_the_vacuum_eV": {"r²SCAN+rVV10": {"highest_filled": -4.42, "lowest_empty": -0.54}, "HSE06-D3(BJ)": {"highest_filled": -5.02, "lowest_empty": -0.65}}, "dipole_e_Å": 0.61, "angles_deg": {"Si85–N99–Si72": 126}}, {"state": "the first arriving gas", "is": "a molecule of H₂O", "lengths_Å": {"O158–H159": 0.96}, "stiff_vibrations_per_cm": [1643, 3811, 3912], "bonded_neighbours_Å": {"O158": "H159 0.96, H160 0.96", "H159": "O158 0.96"}, "bader_charges_e": {"O158": -1.14, "H159": 0.57}, "homo_lumo_gap_eV": {"r²SCAN+rVV10": 7.22, "HSE06-D3(BJ)": 7.97}}, {"state": "the second arriving gas", "is": "a molecule of H₂O", "lengths_Å": {"O161–H162": 0.96}, "stiff_vibrations_per_cm": [1643, 3811, 3912], "bonded_neighbours_Å": {"O161": "H162 0.96, H163 0.96", "H162": "O161 0.96"}, "bader_charges_e": {"O161": -1.14, "H162": 0.57}, "homo_lumo_gap_eV": {"r²SCAN+rVV10": 7.22, "HSE06-D3(BJ)": 7.97}}, {"state": "the adsorbed complex", "is": "a minimum off the path, the lowest that was found with the gas whole, which may lie at another site", "energy_eV": -1.0, "lengths_Å": {"O161–H159": 1.92, "O158–H159": 0.97, "O161–H162": 1.0, "H162–N148": 1.8, "H160–F157": 1.95}, "stiff_vibrations_per_cm": [1655, 1685, 3130, 3549, 3597, 3777, 3856], "bonded_neighbours_Å": {"N148": "H151 1.02, H154 1.02, Si91 1.74", "F157": "Si85 1.62", "O158": "H160 0.96, H159 0.97", "H159": "O158 0.97", "H160": "O158 0.96", "O161": "H163 0.96, H162 1.00", "H162": "O161 1.00"}, "bader_charges_e": {"N148": -1.58, "F157": -0.89, "O158": -1.22, "H159": 0.61, "H160": 0.6, "O161": -1.21, "H162": 0.61, "sum over the atoms from the gas": -0.05}, "gap_eV": {"r²SCAN+rVV10": 3.93, "HSE06-D3(BJ)": 4.44}, "dipole_e_Å": 0.44}, {"state": "the path's start", "is": "a minimum", "energy_eV": -0.82, "lengths_Å": {"Si85–O158": 4.14, "O161–H159": 1.87, "N99–H162": 3.11, "O158–H159": 0.98, "O161–H162": 0.97, "Si85–N99": 1.7}}, {"state": "the saddle", "is": "a saddle", "energy_eV": 0.67, "lengths_Å": {"Si85–O158": 2.54, "O161–H159": 1.06, "N99–H162": 1.03, "O158–H159": 1.44, "O161–H162": 2.34, "Si85–N99": 1.82}, "angles_deg": {"H159–O158–Si85": 91, "N99–Si85–O158": 70, "O158–H159–O161": 169, "H162–O161–H159": 71, "O161–H162–N99": 138, "Si85–N99–H162": 102}, "imaginary_wavenumber_per_cm": 130, "stiff_vibrations_per_cm": [1535, 1682, 2165, 3307, 3349, 3815, 3837], "bonded_neighbours_Å": {"Si85": "F157 1.60, N94 1.68, N79 1.74, N99 1.82", "N99": "H162 1.03, H132 1.03, Si85 1.82, Si72 1.84", "O158": "H160 0.96", "H159": "O161 1.06", "O161": "H163 0.96, H159 1.06", "H162": "N99 1.03"}, "bader_charges_e": {"Si85": 3.25, "N99": -1.74, "O158": -1.25, "H159": 0.64, "O161": -1.26, "H162": 0.44}, "gap_eV": {"r²SCAN+rVV10": 4.21, "HSE06-D3(BJ)": 4.77}, "dipole_e_Å": 0.03}, {"state": "the path's end", "is": "a minimum", "energy_eV": 0.06, "lengths_Å": {"Si85–O158": 1.77, "O161–H159": 0.98, "N99–H162": 1.06, "O158–H159": 1.81, "O161–H162": 3.32, "Si85–N99": 1.89}, "stiff_vibrations_per_cm": [1316, 1625, 1673, 2792, 3141, 3509, 3570, 3816], "bonded_neighbours_Å": {"Si85": "F157 1.68, N94 1.74, N79 1.83, N99 1.89, O158 1.77", "N99": "H132 1.04, H162 1.06, Si72 1.76, Si85 1.89", "O158": "H160 0.96, Si85 1.77", "H159": "O161 0.98", "O161": "H163 0.97, H159 0.98", "H162": "N99 1.06"}, "bader_charges_e": {"Si85": 3.26, "N99": -1.78, "O158": -1.38, "H159": 0.61, "O161": -1.24, "H162": 0.48}, "gap_eV": {"r²SCAN+rVV10": 3.89, "HSE06-D3(BJ)": 4.45}, "dipole_e_Å": 0.28}, {"state": "the surface after the step", "is": "a minimum", "lengths_Å": {"Si85–O158": 1.73, "N99–H162": 1.02, "Si85–N99": 1.93}, "stiff_vibrations_per_cm": [1640, 3133, 3340, 3845], "bonded_neighbours_Å": {"Si85": "F157 1.70, O158 1.73, N94 1.77, N79 1.79, N99 1.93", "N99": "H162 1.02, H132 1.03, Si72 1.75, Si85 1.93", "O158": "H160 0.96, Si85 1.73", "H162": "N99 1.02"}, "bader_charges_e": {"Si85": 3.26, "N99": -1.74, "O158": -1.4, "H162": 0.45}, "gap_eV": {"r²SCAN+rVV10": 3.79, "HSE06-D3(BJ)": 4.29}, "band_edges_from_the_vacuum_eV": {"r²SCAN+rVV10": {"highest_filled": -4.35, "lowest_empty": -0.57}, "HSE06-D3(BJ)": {"highest_filled": -4.95, "lowest_empty": -0.66}}, "dipole_e_Å": 0.67}, {"state": "the leaving gas", "is": "a molecule of H₂O", "lengths_Å": {"O161–H159": 0.96}, "stiff_vibrations_per_cm": [1642, 3812, 3912], "bonded_neighbours_Å": {"H159": "O161 0.96", "O161": "H159 0.96, H163 0.96"}, "bader_charges_e": {"H159": 0.57, "O161": -1.14}, "homo_lumo_gap_eV": {"r²SCAN+rVV10": 7.22, "HSE06-D3(BJ)": 7.97}}]}, "structures": {"about": "Positions in Å of the reacting groups and the atoms that hold them, with the vacuum along +z. The minima and saddles are r²SCAN+rVV10's. The slab is periodic in its plane, so two bonded atoms may be printed a cell apart.", "the path's start": "Si72 -1.16 2.40 11.57; N79 1.97 1.38 11.52; Si85 1.54 2.25 12.93; N94 2.19 3.80 13.15; N99 -0.15 2.39 12.96; H132 -0.46 3.08 13.64; F157 2.06 1.40 14.23; O158 1.99 3.88 16.72; H159 1.50 3.04 16.71; H160 1.93 4.20 17.62; O161 0.49 1.50 16.40; H162 1.01 1.24 15.61; H163 0.43 0.71 16.93", "the saddle": "Si72 -1.20 2.39 11.53; N79 1.96 1.40 11.57; Si85 1.69 2.23 13.07; N94 2.20 3.82 13.11; N99 -0.13 2.24 13.03; H132 -0.44 2.92 13.74; F157 2.47 1.27 14.09; O158 0.79 2.63 15.41; H159 0.46 1.24 15.56; H160 1.56 2.75 15.98; O161 0.18 0.22 15.47; H162 -0.36 1.35 13.48; H163 0.93 -0.18 15.01", "the path's end": "Si72 -1.20 2.42 11.50; N79 1.90 1.38 11.63; Si85 1.63 2.13 13.28; N94 2.23 3.76 13.16; N99 -0.21 2.42 12.96; H132 -0.39 3.31 13.47; F157 2.88 1.21 13.93; O158 1.00 2.06 14.93; H159 0.31 0.61 15.76; H160 1.75 1.91 15.51; O161 -0.06 -0.17 16.21; H162 -0.74 1.77 13.61; H163 0.29 -0.92 15.69"}, "notes_on_the_results": {"doubts": ["Another proposed path, which might be lower, came to nothing in DFT. The path has a hump, beyond which no minimum was found."]}, "run_times": ["r²SCAN+rVV10 relaxation, with the learned potential PET-MAD choosing the steps, 11 runs (157 to 163 atoms): 33 to 330 s each on 16 vCPUs (AMD EPYC, AMD EPYC 9755, Intel Xeon, Intel Xeon 6975P-C).", "r²SCAN+rVV10 single point, with a search for lower electronic states, 14 runs (157 to 163 atoms): 53 to 157 s each on 16 vCPUs (AMD EPYC, AMD EPYC 9R45, Intel Xeon).", "search for the lowest product with the learned potential PET-MAD and D3(BJ), 3 runs (160 to 163 atoms): 395 to 855 s each on 16 vCPUs (AMD EPYC, Intel Xeon).", "search for the step's paths with the learned potential PET-MAD and D3(BJ) (163 atoms): 6,019 s on 16 vCPUs (AMD EPYC).", "starts for a second search with the learned potential PET-MAD and D3(BJ) (163 atoms): 404 s on 8 vCPUs (AMD EPYC).", "searches for saddles and their ends with a learned potential, and not DFT (163 atoms): 335 s on one shared H100.", "single points on a second search's paths with the learned potential PET-MAD and D3(BJ) (163 atoms): 718 s on 4 vCPUs (AMD EPYC).", "r²SCAN+rVV10 relaxation of a molecule in the DFT code, with the learned potential PET-MAD choosing the steps, 2 runs (3 atoms): 12 to 22 s each on 8 vCPUs (AMD EPYC, Intel Xeon).", "r²SCAN+rVV10 single point of a molecule in the DFT code, with a search for lower electronic states, 2 runs (3 atoms): 12 to 22 s each on 8 vCPUs (AMD EPYC, Intel Xeon).", "r²SCAN+rVV10 search for saddles and their ends in the DFT code, with the learned potential PET-MAD choosing the steps (163 atoms): 5,966 s on 16 vCPUs (Intel Xeon 6975P-C).", "first guesses at the step's saddles with the learned potential PET-MAD and D3(BJ) (160 atoms): 642 s on 16 vCPUs (AMD EPYC).", "relaxations with a learned potential, and not DFT (160 atoms): 34 s on one shared H100.", "checks of the proposed structures with the learned potential PET-MAD and D3(BJ) (160 atoms): 34 s on 8 vCPUs (AMD EPYC).", "rev-vdW-DF2 single point of a molecule in the DFT code, with a search for lower electronic states, 2 runs (3 atoms): 13 to 28 s each on 8 vCPUs (AMD EPYC, Intel Xeon).", "RPBE single point of a molecule in the DFT code, with a search for lower electronic states, 2 runs (3 atoms): 6 to 17 s each on 8 vCPUs (AMD EPYC, Intel Xeon).", "HSE06-D3(BJ) single point of a molecule in the DFT code, with a search for lower electronic states, 2 runs (3 atoms): 12 to 36 s each on 8 vCPUs (AMD EPYC, Intel Xeon).", "ωB97M-V single point of a molecule in the DFT code, with a search for lower electronic states, 2 runs (3 atoms): 32 to 106 s each on 8 vCPUs (AMD EPYC, Intel Xeon).", "rev-vdW-DF2 single point, with a search for lower electronic states (157 atoms): 33 s on 16 vCPUs (AMD EPYC).", "RPBE single point, with a search for lower electronic states (157 atoms): 29 s on 16 vCPUs (AMD EPYC).", "HSE06-D3(BJ) single point, with a search for lower electronic states (157 atoms): 17 s on one H200.", "ωB97M-V single point, with a search for lower electronic states (157 atoms): 29 s on one H200.", "rev-vdW-DF2 single points on 4 structures in the DFT code, with a search for lower electronic states (163 atoms): 333 s on 16 vCPUs (AMD EPYC).", "RPBE single points on 4 structures in the DFT code, with a search for lower electronic states (163 atoms): 167 s on 16 vCPUs (AMD EPYC).", "HSE06-D3(BJ) single points on 4 structures in the DFT code, with a search for lower electronic states (163 atoms): 1,084 s on 16 vCPUs (Intel Xeon).", "ωB97M-V single points on 4 structures in the DFT code, with a search for lower electronic states (163 atoms): 7,941 s on 16 vCPUs (Intel Xeon).", "r²SCAN+rVV10 force constants by finite differences in the DFT code, 5 runs (157 to 163 atoms): 284 to 1,779 s each on 16 vCPUs (AMD EPYC, Intel Xeon).", "r²SCAN+rVV10 force constants by finite differences in the DFT code, 2 runs (3 atoms): 34 to 127 s each on 8 vCPUs (AMD EPYC, Intel Xeon).", "search for adsorbed complexes with the learned potential PET-MAD and D3(BJ), 2 runs (163 atoms): 1,049 to 1,857 s each on 16 vCPUs (AMD EPYC).", "single points of a molecule or a capped cluster in HSE06-D3(BJ), ωB97M-V, r²SCAN+rVV10, in a triple-zeta basis, in the DFT code, 7 runs (3 to 20 atoms): 4 to 11 s each on 8 vCPUs (AMD EPYC).", "CCSD(T) of a molecule or a capped cluster in a triple-zeta basis, with MP2 in a quadruple-zeta one, in the DFT code, 5 runs (14 to 20 atoms): 20 to 148 s each on 16 vCPUs (AMD EPYC, Intel Xeon).", "CCSD(T) of a molecule or a capped cluster in a triple-zeta basis, with MP2 in a quadruple-zeta one, in the DFT code, 2 runs (3 atoms): 4 s each on 8 vCPUs (AMD EPYC)."]}